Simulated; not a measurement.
{"formula": "KAgBr4", "space_group": "C2/c", "property": "Bader charges", "method": {"name": "r²SCAN+rVV10, with Bader's analysis of the density", "program": "our DFT code", "known_error": "In our tests on over 100 crystals, our DFT code's and VASP's mean charges of an element differed by 0.01 e in the median, and by about 0.3 e at most, in perchlorates, where our DFT code's match a calculation with all the electrons."}, "notes": ["Sites are numbered by element in the order of the structure's list, and are given only where an element's atoms differ by 0.05 e or more.", "A Bader charge is not an oxidation state: in a salt it's usually smaller, and in an alloy it also counts how the atoms share the space.", "Our own script averages the atoms' charges, and gives any maximum of the density on a bond between two like atoms of a non-metal or metalloid to those atoms."], "caution": "The crystal's structure or ground state is in some doubt; see the notes after the results.", "values": {"mean_charges_e": {"K": 0.87, "Ag": 0.68, "Br": -0.39}, "charges_of_unlike_sites_e": {"Br1": -0.42, "Br2": -0.36}, "mean_basin_volumes_Å3": {"K": 22.1, "Ag": 19.1, "Br": 35.8}}, "structure": {"cell": {"a": 13.133, "b": 5.808, "c": 9.894, "beta": 102.32}, "sites": [["K", "4e", 0, 0.2604, 0.25], ["Ag", "4c", 0.25, 0.25, 0], ["Br", "8f", 0.059, 0.2437, 0.9322], ["Br", "8f", 0.2395, 0.4211, 0.6588]], "relaxed_in": "r²SCAN+rVV10", "starting_structure": "a calculated one, made by putting other elements into a structure from the Materials Project or the Crystallography Open Database and relaxing it with the learned potential PET-OMat"}, "ground_state": {"method": "r²SCAN+rVV10", "program": "our DFT code", "energy_above_hull_meV_per_atom": 53, "magnetic_order": "none"}, "notes_on_the_results": {"notes": ["The remaining notes are on the crystal's structure and ground state.", "Another structure of this formula, one built by analogy with a form of KAuBr₄, in space group P2_1/c, lies 7 meV per atom below the crystal.", "At its size, the gap in r²SCAN+rVV10 is typically 20 to 40% too narrow, by our tests, and can be under half the real one."]}, "run_times": {"this_property": ["Our DFT code, r²SCAN+rVV10 single point with Bader charges (12 atoms, 108 k-points): 14 s on 16 vCPUs (Intel Xeon)."]}}